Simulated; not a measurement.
{"material": "amorphous Si₇₆N₂₄ at 2.488 g/cm³", "nominal_atomic_percent": {"N": 24.0, "Si": 76.0}, "how_its_cells_were_made": "Learned potentials (NEPs) cooled 6 melts of about 100 atoms (starting temperature 2900 to 3400 K) at 5 to 22 K/ps, at the stated density. Of several coolings of each, the amorphous one of lowest energy was annealed by the learned potential PET-MAD. The amorphous ones were 6 from NEP89. VASP, in r²SCAN+rVV10 without spin, then relaxed each glass's atoms at 0 K. Springs hindered gas molecules from forming while it was hot. The density is an input. So fast a quench leaves far more dangling bonds than a real film has, and the composition may really crystallise or unmix.", "cell": "Number 6 of 6. One cell's values scatter about the glass's.", "atoms_in_the_cell": {"N": 24, "Si": 76}, "structure": {"method": "A learned potential's quench, last relaxed in r²SCAN+rVV10 by our DFT code.", "cubic_cell_side_angstrom": 11.814, "positions_angstrom": {"N": [[6.55, 7.43, 7.05], [2.33, 7.66, 7.4], [2.37, 2.26, 1.17], [4.55, 11.52, 10.08], [0.0, 0.21, 1.46], [0.15, 6.64, 6.18], [0.57, 9.42, 0.16], [2.9, 6.21, 5.14], [2.06, 10.16, 2.39], [2.68, 4.33, 3.06], [8.68, 9.58, 6.85], [2.5, 9.39, 9.68], [4.58, 9.49, 7.69], [8.24, 7.97, 4.61], [4.82, 6.04, 3.11], [1.88, 10.32, 7.06], [0.24, 3.0, 2.68], [2.19, 11.53, 11.6], [4.35, 7.12, 9.13], [9.29, 6.84, 6.97], [1.34, 4.9, 0.73], [2.22, 7.09, 2.52], [1.47, 8.71, 4.77], [2.33, 7.27, 11.35]], "Si": [[7.9, 2.55, 9.94], [2.87, 11.05, 10.08], [9.52, 5.3, 2.54], [2.26, 1.48, 11.45], [8.13, 7.98, 6.36], [6.43, 3.57, 1.39], [8.85, 1.97, 0.44], [10.5, 9.83, 6.79], [3.73, 2.87, 5.97], [7.88, 0.24, 9.35], [6.88, 5.15, 11.45], [9.52, 3.9, 8.86], [6.91, 8.7, 10.22], [5.32, 10.87, 6.8], [6.55, 0.91, 3.85], [2.21, 4.35, 9.1], [1.45, 8.62, 3.02], [10.55, 5.47, 10.37], [5.94, 7.21, 2.51], [6.36, 11.08, 1.01], [3.84, 3.15, 3.72], [9.1, 5.93, 0.33], [5.6, 8.18, 8.33], [3.95, 7.32, 10.8], [3.13, 5.95, 3.44], [10.81, 0.78, 0.1], [1.49, 6.61, 0.98], [11.09, 11.64, 8.33], [11.62, 8.24, 1.3], [9.28, 8.21, 1.08], [3.58, 1.46, 2.18], [2.95, 11.37, 3.36], [5.21, 1.56, 7.19], [5.94, 9.52, 2.79], [1.72, 7.3, 5.81], [11.64, 1.23, 2.93], [8.53, 3.21, 2.32], [10.88, 7.54, 7.26], [6.15, 10.9, 10.52], [1.85, 1.67, 6.46], [9.74, 2.1, 4.08], [7.74, 11.05, 7.14], [5.47, 1.47, 0.88], [1.19, 0.39, 4.62], [1.26, 8.53, 10.63], [3.09, 6.29, 8.18], [7.4, 4.67, 5.25], [4.43, 3.06, 9.01], [5.96, 7.27, 0.11], [6.39, 4.31, 9.23], [11.11, 4.02, 3.77], [11.07, 2.22, 8.5], [8.09, 0.34, 2.05], [5.68, 4.5, 3.39], [0.83, 10.14, 5.63], [1.2, 10.8, 0.98], [8.51, 0.53, 5.31], [3.88, 5.25, 6.32], [0.71, 4.4, 10.97], [9.3, 8.95, 10.62], [9.62, 11.03, 3.56], [1.63, 3.64, 1.89], [5.04, 10.94, 4.41], [0.8, 3.49, 7.35], [2.84, 9.2, 7.92], [8.24, 9.17, 3.31], [11.09, 7.61, 9.6], [1.64, 11.77, 8.09], [0.25, 2.19, 10.6], [7.9, 6.45, 3.79], [4.43, 1.42, 10.61], [6.19, 5.67, 6.95], [6.88, 2.33, 5.67], [9.29, 5.07, 6.74], [9.89, 11.18, 10.28], [11.51, 4.96, 5.9]]}}, "density": {"method": "It's an input.", "g_per_cm3": 2.49}, "pressure": {"method": "The static pressure at that density, in r²SCAN+rVV10 by our DFT code.", "known_error": "It was within 1.5 GPa of VASP's in 19 films. It depends on the quench, and isn't a prediction of a deposited film's stress.", "gpa": -1.4}, "thermal_conductivity": {"method": "Calculated by the harmonic theory of Allen and Feldman, in r²SCAN+rVV10 without spin, by our plane-wave PAW DFT code. That relaxed the cell's atoms again at its volume, to 0.003 eV/Å, and found its force constants by perturbation theory, at 500 eV and the k-point (¼, ¼, ¼). They were interpolated to 4×4×4 wavevectors. The long-ranged forces of the Born charges are left out in this cell, where the filled and empty levels at that k-point, which may be a defect's, lie within 0.5 eV, and the levels there are smeared by 0.05 eV. A mode's diffusivity sums its couplings to the others by the heat flux, and we gave that sum's delta function a Gaussian's standard deviation of 1.3 meV, which is four spacings of the lower half of the modes. The modes have Bose–Einstein statistics, and the structure is frozen at every temperature. Anharmonicity, the long free paths of sound waves, any electrons' heat and a film's interfaces are left out.", "known_error": "It failed its check, and can read far too low. For 17 films of silicon nitride, silicon and carbon at room temperature, it gave a median 0.7 of the measured value, and 0.4 to 1.0 for eight in ten. It told them apart no better than one constant does. Hydrogenated silicon came out at a third of the measured value, and a bulk diamond-like carbon at under a tenth. Three carbon films read 0.8 to 1.5 at room temperature, and 0.4 to 0.9 at 100 K.", "cautions": ["Some of these results are doubtful; see the notes after them."], "at_300_k_w_per_m_k": 0.832, "along_x_y_and_z_at_300_k_w_per_m_k": [0.701, 0.941, 0.854], "by_temperature_w_per_m_k": {"100 K": 0.446, "150 K": 0.619, "200 K": 0.724, "250 K": 0.79, "300 K": 0.832, "400 K": 0.88, "500 K": 0.906, "600 K": 0.92}, "notes_on_the_results": {"cautions": ["In this cell, halving or doubling the Gaussian changes the value at 100 K by 13%."]}}, "run_times": ["r²SCAN+rVV10 relaxation, perturbation theory and Allen–Feldman sums in our DFT code (100 atoms): 664 s on 16 vCPUs (AMD EPYC)."]}